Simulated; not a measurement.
{"formula": "C12H8CuN10", "space_group": "P2_1/c", "property": "electric field gradients and quadrupole couplings", "method": {"name": "r²SCAN+rVV10", "program": "dft", "known_error": "In our tests on 74 crystals, none a known magnet or with a U, 83 quadrupole couplings lay typically 10% from the measured ones, but small ones can be far off, and in four salts with nearly degenerate d orbitals Fe's Mössbauer splittings were mostly 1.6 to 3 times too large."}, "notes": ["The gradients are for atoms at rest. Vzz is the tensor's principal value of largest size. A coupling is the size of eQVzz/h, for the isotope's tabulated quadrupole moment Q (Stone, IAEA, INDC(NDS)-0833, 2021). A site's number counts its element's sites in the structure's order.", "The gradients are those of the magnetic state, whose order, uneven filling of the orbitals or slight distortion can give a site a gradient or an asymmetry that the structure's symmetry forbids. Where it makes a site's atoms differ, the largest is given. An NQR line leaves out the hyperfine field of that order, which would split it.", "Our tests had no ²H, and no ¹⁴N in a molecule. Where water or a CH₃, NH₃ or NH₄ group turns, a measured coupling is an average, and can be far smaller.", "The remaining notes are on the crystal's structure and ground state.", "Without a U, the gap in r²SCAN+rVV10 of a compound with moments on an open d shell can be several times too narrow.", "r²SCAN+rVV10 can choose the wrong magnetic order, or give one to a crystal that really has none."], "caution": "Some of these results are doubtful; see the notes after them.", "structure": {"cell": {"a": 7.109, "b": 12.888, "c": 7.52, "beta": 99.94}, "sites": [["Cu", "2a", 0, 0, 0], ["C", "4e", 0.0532, 0.2256, 0.0135], ["C", "4e", 0.213, 0.5631, 0.1901], ["C", "4e", 0.2509, 0.5782, 0.8917], ["C", "4e", 0.3249, 0.1808, 0.5865], ["C", "4e", 0.3358, 0.1362, 0.0773], ["C", "4e", 0.4332, 0.2291, 0.1069], ["N", "4e", 0.1349, 0.1819, 0.5385], ["N", "4e", 0.1455, 0.1349, 0.0316], ["N", "4e", 0.1545, 0.546, 0.323], ["N", "4e", 0.2271, 0.5764, 0.7337], ["N", "4e", 0.3056, 0.5868, 0.064], ["H", "4e", 0.1008, 0.7215, 0.5257], ["H", "4e", 0.392, 0.1054, 0.6093], ["H", "4e", 0.4062, 0.0614, 0.0913], ["H", "4e", 0.4131, 0.7312, 0.3543]], "relaxed_in": "r²SCAN+rVV10", "starting_structure": "a measured one from the Crystallography Open Database"}, "values": {"sites": {"Cu": {"Vzz_1e21_V_per_m2": -15.1, "asymmetry": 0.26, "Vzz_axis": "at 89° to its shortest bond (to N)", "isotope": "63Cu", "quadrupole_coupling_size_MHz": 80.3, "highest_NQR_line_MHz": 40.6}, "C1": {"Vzz_1e21_V_per_m2": 3.21, "asymmetry": 0.89}, "C2": {"Vzz_1e21_V_per_m2": -2.66, "asymmetry": 0.19}, "C3": {"Vzz_1e21_V_per_m2": -2.57, "asymmetry": 0.11}, "C4": {"Vzz_1e21_V_per_m2": 4.06, "asymmetry": 0.49}, "C5": {"Vzz_1e21_V_per_m2": 3.78, "asymmetry": 0.73}, "C6": {"Vzz_1e21_V_per_m2": 3.03, "asymmetry": 0.05}, "N1": {"Vzz_1e21_V_per_m2": -9.81, "asymmetry": 0.34, "isotope": "14N", "quadrupole_coupling_size_MHz": 4.85, "highest_NQR_line_MHz": 4.06}, "N2": {"Vzz_1e21_V_per_m2": -5.89, "asymmetry": 0.19, "isotope": "14N", "quadrupole_coupling_size_MHz": 2.91, "highest_NQR_line_MHz": 2.32}, "N3": {"Vzz_1e21_V_per_m2": 1.93, "asymmetry": 0.61, "isotope": "14N", "quadrupole_coupling_size_MHz": 0.952, "highest_NQR_line_MHz": 0.86}, "N4": {"Vzz_1e21_V_per_m2": -3.84, "asymmetry": 0.51, "isotope": "14N", "quadrupole_coupling_size_MHz": 1.9, "highest_NQR_line_MHz": 1.67}, "N5": {"Vzz_1e21_V_per_m2": 8.02, "asymmetry": 0.38, "isotope": "14N", "quadrupole_coupling_size_MHz": 3.97, "highest_NQR_line_MHz": 3.35}, "H1": {"Vzz_1e21_V_per_m2": 2.74, "asymmetry": 0.07, "isotope": "2H", "quadrupole_coupling_size_MHz": 0.19, "highest_NQR_line_MHz": 0.146}, "H2": {"Vzz_1e21_V_per_m2": 2.77, "asymmetry": 0.06, "isotope": "2H", "quadrupole_coupling_size_MHz": 0.191, "highest_NQR_line_MHz": 0.146}, "H3": {"Vzz_1e21_V_per_m2": 2.78, "asymmetry": 0.06, "isotope": "2H", "quadrupole_coupling_size_MHz": 0.192, "highest_NQR_line_MHz": 0.147}, "H4": {"Vzz_1e21_V_per_m2": 2.89, "asymmetry": 0.06, "isotope": "2H", "quadrupole_coupling_size_MHz": 0.2, "highest_NQR_line_MHz": 0.153}}}, "ground_state": {"method": "r²SCAN+rVV10", "program": "dft", "energy_above_hull_meV_per_atom": 310, "magnetic_order": "ferromagnetic", "kind_of_order_is_decided_in_this_method": false}, "notes_on_the_results": {"notes": ["By Löwdin's projections, Cu's d orbitals hold 9.26 electrons, and dxy + dx²−y² − (dxz + dyz)/2 − dz² is −0.61, with z along the axis of Vzz. These counts move charge from anions to cations, so they compare only between sites with like neighbours, and to about 0.03 electron. A positive imbalance makes Vzz more positive, but uneven p orbitals, which aren't counted, often outweigh it.", "Where the asymmetry is near 1, Vzz's sign and axis say little.", "The remaining notes are on the crystal's structure and ground state.", "Its volume ends 7% smaller than in the measured structure from which it began. The calculation leaves out thermal and zero-point expansion.", "The magnetic order is undecided, since the lowest states are too close to rank with confidence. The spins lie 7.1 Å or more apart and hardly couple, so they would be paramagnetic at all but the lowest temperatures."]}, "run_times": {"this_property": ["r²SCAN+rVV10 single point with electric field gradients (62 atoms, 60 k-points, spin-polarised): 69 s on 16 vCPUs (AMD EPYC).", "r²SCAN+rVV10 single point (62 atoms, 60 k-points, spin-polarised): 1.8 min on 16 vCPUs (AMD EPYC).", "Together these used 47 vCPU-minutes."]}}